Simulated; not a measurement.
{"material": "bilayer Ta₄Co₂PdSe₁₂", "family": "van der Waals bilayers", "design": {"layer": "Ta4Co2PdSe12"}, "joint": "bilayer Ta₄Co₂PdSe₁₂", "method": "Two layers in vacuum, at 0 K, with their atoms and lattice relaxed in r²SCAN+rVV10 (PAW, 500 eV, and 700 eV for the lattice). They are also pressed up to 1.2 Å closer and relaxed again, and the lower minimum is kept. Stiffnesses are those between the layers' centres of mass, with each plane of atoms free to move as a whole, and that for shear is the mean of two directions. The parted layers keep the joint's lattice. Where a crystal has two unlike gaps that alternate, only one is calculated. Band gaps are found on a k-mesh, where any spin–orbit shift is r²SCAN's, and any shift to HSE06 is interpolated from a mesh that may be coarser. Energies and forces have no spin–orbit coupling or dipole correction. No other stacking, magnetic order or charge-density wave is sought.", "check_against_measurements": {"summary": "Against the shear modes of few-layer graphene, hBN and 18 stacks of chalcogenides, measured by Raman scattering or pump and probe, the mean shear stiffness was 38% off in a change between two of them, and it met the check's bar only without Bi₂Te₃ (Zhao et al., 2014), which had been set aside beforehand. It was too low in every case, and by 26 to 62% in the tellurides, among them MnBi₂Te₄ (Bartram et al., 2022), the only magnet or ternary, and one crystal's softer direction was threefold off (Froehlicher et al., 2017). Against breathing modes the normal stiffness was too low in 17 of 20 crystals, and most of its error is from Bi₂Te₃ and MnBi₂Te₄, whose measurements others contradict. The gap was 0.15 Å wider on average than 26 bulk crystals' (Crystallography Open Database), or 0.08 Å without the four whose outermost atoms are pnictogens. The work of separation missed its bar, and at 0.19 J/m² off in a change did no better than predicting none.", "properties": {"shear stiffness": {"bar": "met", "least_change_taken_as_resolved": "40%"}, "normal stiffness": {"bar": "missed, with an error in a change of 76% on all 20 crystals, against a bar of 28%, and 104% for predicting no change", "least_change_taken_as_resolved": "80%"}, "gap between the layers": {"bar": "missed, with an error in a change of 0.33 Å, against a bar of 0.15, and 0.64 for predicting no change", "least_change_taken_as_resolved": "0.35 Å"}}, "failed": {"work of separation": "an error in a change of 0.19 J/m², against a bar of 0.10 and 0.19 for predicting no change"}}, "start": "The layers began as they lie in a library's structure of the crystal, in space group 12, which a learned potential had relaxed. Their gap began at 1.97 Å. Once relaxed, they were pressed 1.2 Å closer and relaxed again, which led to the same energy, within 0.002 J/m².", "spins": "The calculation has no spin polarisation, since parallel spins didn't lower the energy of one layer, as it began, by over 5 meV a cell.", "k_mesh": [16, 3], "values": {"normal_stiffness_GPa_per_nm": 65.8, "breathing_mode_per_cm": 27.0, "breathing_mode_share_of_rigid_motion": 1.0, "shear_stiffness_GPa_per_nm": 16.9, "shear_modes_per_cm": [11.3, 15.6], "gap_between_outermost_nuclei_angstrom": 1.274, "nearest_atoms": "Se–Se", "nearest_distance_angstrom": 3.54, "work_of_separation_J_per_m2": 0.343, "rigid_pull_angstrom_and_J_per_m2": [[-0.3615, 0.0656], [-0.1815, 0.0137], [-0.0015, 0.0], [0.1785, 0.0091], [0.3585, 0.0306], [0.5385, 0.0581], [0.7185, 0.0873], [0.8985, 0.1159], [1.0785, 0.1425]], "one_layer_as_it_lies_in_the_joint": {"method": "HSE06 plus r²SCAN's spin–orbit shift", "band_gap_eV": 0.35}, "bilayer": {"method": "r²SCAN+rVV10, as HSE06 gave no result, plus r²SCAN's spin–orbit shift; so small a gap may close between the mesh's points", "band_gap_eV": 0.07}}, "structure_before_relaxing": {"lattice_angstrom": [[3.4733, 0.0, 0.0], [-1.7366, 18.2515, 0.0], [0.0, 0.0, 27.0]], "symbols": ["Ta", "Pd", "Se", "Co", "Se", "Se", "Se", "Ta", "Se", "Se", "Ta", "Se", "Co", "Se", "Se", "Ta", "Se", "Se", "Se", "Ta", "Pd", "Se", "Co", "Se", "Se", "Se", "Ta", "Se", "Se", "Ta", "Se", "Co", "Se", "Se", "Ta", "Se", "Se", "Se"], "positions_angstrom": [[0.0, 15.496, 9.345], [0.0, 0.0, 9.967], [0.0, 13.871, 7.421], [1.737, 13.043, 8.843], [1.737, 16.116, 11.203], [1.737, 16.845, 7.934], [0.0, 13.141, 10.536], [1.737, 2.756, 10.588], [0.0, 2.135, 8.731], [0.0, 1.407, 12.0], [0.0, 10.83, 9.436], [1.737, 11.022, 7.57], [0.0, 5.209, 11.09], [1.737, 4.38, 12.513], [1.737, 5.11, 9.397], [1.737, 7.422, 10.497], [1.737, 10.042, 11.248], [0.0, 8.21, 8.685], [0.0, 7.229, 12.363], [1.737, 15.604, 16.412], [1.737, 0.109, 17.033], [1.737, 13.98, 14.487], [0.0, 13.151, 15.91], [0.0, 16.225, 18.269], [0.0, 16.954, 15.0], [1.737, 13.25, 17.603], [0.0, 2.864, 17.655], [1.737, 2.244, 15.797], [1.737, 1.515, 19.066], [1.737, 10.938, 16.503], [0.0, 11.131, 14.637], [1.737, 5.318, 18.157], [0.0, 4.489, 19.579], [0.0, 5.219, 16.464], [0.0, 7.531, 17.564], [0.0, 10.15, 18.315], [1.737, 8.319, 15.752], [1.737, 7.338, 19.43]], "layer": [0, 0, 0, 0, 0, 0, 0, 0, 0, 0, 0, 0, 0, 0, 0, 0, 0, 0, 0, 1, 1, 1, 1, 1, 1, 1, 1, 1, 1, 1, 1, 1, 1, 1, 1, 1, 1, 1]}, "structure": {"lattice_angstrom": [[3.4084, 0.0, 0.0], [-1.7042, 18.1166, 0.0], [0.0, 0.0, 25.92]], "symbols": ["Ta", "Pd", "Se", "Co", "Se", "Se", "Se", "Ta", "Se", "Se", "Ta", "Se", "Co", "Se", "Se", "Ta", "Se", "Se", "Se", "Ta", "Pd", "Se", "Co", "Se", "Se", "Se", "Ta", "Se", "Se", "Ta", "Se", "Co", "Se", "Se", "Ta", "Se", "Se", "Se"], "positions_angstrom": [[0.0, 15.469, 9.024], [0.0, 0.093, 9.734], [0.0, 13.94, 7.044], [1.704, 13.064, 8.442], [1.704, 16.054, 10.891], [1.704, 16.88, 7.672], [0.0, 13.102, 10.141], [1.704, 2.839, 10.402], [0.0, 2.224, 8.544], [0.0, 1.454, 11.785], [0.0, 10.841, 9.03], [1.704, 11.062, 7.167], [0.0, 5.262, 10.888], [1.704, 4.447, 12.324], [1.704, 5.165, 9.197], [1.704, 7.476, 10.201], [1.704, 10.084, 10.836], [0.0, 8.219, 8.37], [0.0, 7.312, 12.062], [1.704, 15.385, 15.519], [1.704, 0.015, 16.187], [1.704, 13.778, 13.598], [0.0, 12.962, 15.033], [0.0, 16.0, 17.378], [0.0, 16.771, 14.136], [1.704, 13.06, 16.725], [0.0, 2.756, 16.897], [1.704, 2.17, 15.03], [1.704, 1.345, 18.249], [1.704, 10.748, 15.721], [0.0, 10.912, 13.859], [1.704, 5.161, 17.479], [0.0, 4.285, 18.878], [0.0, 5.122, 15.781], [0.0, 7.383, 16.891], [0.0, 10.005, 17.551], [1.704, 8.14, 15.085], [1.704, 7.162, 18.754]], "layer": [0, 0, 0, 0, 0, 0, 0, 0, 0, 0, 0, 0, 0, 0, 0, 0, 0, 0, 0, 1, 1, 1, 1, 1, 1, 1, 1, 1, 1, 1, 1, 1, 1, 1, 1, 1, 1, 1]}, "run_times": ["r²SCAN+rVV10 single points, 2 runs (19 atoms): 27 to 144 s each on 16 vCPUs (AMD EPYC).", "r²SCAN+rVV10 relaxation of the lattice in the DFT code, 2 runs (38 atoms): 1,762 to 1,824 s each on 16 vCPUs (AMD EPYC, Intel Xeon).", "r²SCAN+rVV10 relaxation, 3 runs (19 to 38 atoms): 65 to 918 s each on 16 vCPUs (AMD EPYC, Intel Xeon).", "r²SCAN+rVV10 single points, 34 runs (38 atoms): 152 to 1,503 s each on 16 vCPUs (AMD EPYC, Intel Xeon).", "r²SCAN+rVV10 band edges, 4 runs (19 to 38 atoms): 55 to 124 s each on 16 vCPUs (AMD EPYC).", "r²SCAN spin–orbit band edges, 2 runs (19 to 38 atoms): 934 to 2,163 s each on 60 vCPUs (Intel Xeon).", "HSE06 band edges (19 atoms): 2,556 s on 16 vCPUs (AMD EPYC).", "a step, with no result as it passed its time limit: 28,804 s on 16 vCPUs (AMD EPYC)."]}